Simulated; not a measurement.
{"formula": "RbPmMgBr6", "space_group": "P-31c", "property": "electric field gradients and quadrupole couplings", "method": {"name": "r²SCAN+rVV10", "program": "our DFT code", "known_error": "In our tests on 74 crystals, 83 quadrupole couplings of various elements lay typically 10% from the measured ones, and within 25% four times in five, though small ones can be far off."}, "notes": ["The gradients are for atoms at rest. Vzz is the tensor's principal value of largest size. A coupling is the size of eQVzz/h, for the isotope's tabulated quadrupole moment Q (Stone, IAEA, INDC(NDS)-0833, 2021).", "Any hyperfine field from the 4f moments of Pm is left out.", "The remaining notes are on the crystal's structure and ground state.", "Pm is calculated as trivalent, with its 4f electrons held in the core, so their moment and levels are left out. Its PAW file is pslibrary's, regenerated with an added f projector that was set by agreement with VASP.", "The gap in r²SCAN+rVV10 is usually too narrow, but the 4f levels that are left out, above all Pr's and Tb's, can really lie inside a wide gap, and make the real one narrower still."], "values": {"sites": {"Rb": {"Vzz_1e21_V_per_m2": -0.86, "asymmetry": 0.0, "isotope": "87Rb", "quadrupole_coupling_size_MHz": 2.76, "highest_NQR_line_MHz": 1.38}, "Pm": {"Vzz_1e21_V_per_m2": null}, "Mg": {"Vzz_1e21_V_per_m2": -0.173, "asymmetry": 0.0, "isotope": "25Mg", "quadrupole_coupling_size_MHz": 0.834, "highest_NQR_line_MHz": 0.25}, "Br": {"Vzz_1e21_V_per_m2": -8.93, "asymmetry": 0.48, "Vzz_axis": "at 89° to its shortest bond (to Mg)", "isotope": "79Br", "quadrupole_coupling_size_MHz": 66.6, "highest_NQR_line_MHz": 34.6}}}, "structure": {"cell": {"a": 7.215, "c": 14.401}, "sites": [["Rb", "2b", 0, 0, 0], ["Pm", "2c", "1/3", "2/3", 0.25], ["Mg", "2d", "2/3", "1/3", 0.25], ["Br", "12i", 0.0196, 0.3845, 0.639]], "relaxed_in": "r²SCAN+rVV10", "starting_structure": "a calculated one from the Alexandria database"}, "ground_state": {"method": "r²SCAN+rVV10", "program": "our DFT code", "energy_above_hull_meV_per_atom": 53, "magnetic_order_without_4f_moments": "none"}, "notes_on_the_results": {"notes": ["In 10²¹ V/m², Vzz comes out as +1.8 (asymmetry 0.00) at Pm. That isn't given as a value, since the 4f electrons are frozen as a round shell, which leaves out their own gradient.", "By Löwdin's projections, Br's p orbital along the axis of Vzz holds 1.91 electrons, and the two across it 1.84 each on average. These counts move charge from anions to cations, so they compare only between sites with like neighbours, and to about 0.03 electron. In our tests an imbalance of under 0.2 electron followed the gradient poorly."]}, "run_times": {"this_property": ["Our DFT code, r²SCAN+rVV10 single point with electric field gradients (18 atoms, 75 k-points): 10 s on 16 vCPUs (Intel Xeon).", "Our DFT code, r²SCAN+rVV10 single point (18 atoms, 75 k-points): 17 s on 16 vCPUs (Intel Xeon).", "Together these used 7.2 vCPU-minutes."]}}